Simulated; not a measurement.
{"formula": "La2NiIr4P3", "space_group": "P-4m2", "property": "Mössbauer parameters", "of": {"nucleus": "193Ir"}, "method": {"name": "r²SCAN", "program": "dft", "known_error": "These runs use the DFT code's usual PAW data, as the ground state did."}, "notes": ["The hyperfine field rests on the calculated magnetic order, leaves out its orbital and dipolar parts, which can be as large, and isn't given as a value. It has hardly been tested at this nucleus, and may be several times off.", "Spin–orbit coupling is left out, which can move the gradients at and beside Ir. In our tests it moved some heavy elements' by next to nothing, and Bi's in Bi₂Se₃ by over half.", "The gradients are those of the magnetic state, whose order, uneven filling of the orbitals or slight distortion can give a site a gradient or an asymmetry that the structure's symmetry forbids."], "caution": "The crystal's structure or ground state is in some doubt; see the notes after the results.", "structure": {"cell": {"a": 4.145, "c": 9.822}, "sites": [["La", "2g", 0, 0.5, 0.2412], ["Ni", "1a", 0, 0, 0], ["Ir", "1c", 0.5, 0.5, 0.5], ["Ir", "1d", 0, 0, 0.5], ["Ir", "2g", 0, 0.5, 0.8742], ["P", "1b", 0.5, 0.5, 0], ["P", "2g", 0, 0.5, 0.6373]], "relaxed_in": "r²SCAN", "starting_structure": "a calculated one from the Alexandria database"}, "values": {"sites": {"Ir1": {"isomer_shift_mm_per_s": -0.89, "quadrupole_splitting_mm_per_s": -2.11, "Vzz_1e21_V_per_m2": -13.7, "asymmetry": 0, "Vzz_axis": "along c", "contact_hyperfine_field_T": null}, "Ir2": {"isomer_shift_mm_per_s": -0.97, "quadrupole_splitting_mm_per_s": -1.3, "Vzz_1e21_V_per_m2": -8.44, "asymmetry": 0, "Vzz_axis": "along c", "contact_hyperfine_field_T": null}, "Ir3": {"isomer_shift_mm_per_s": 0.79, "quadrupole_splitting_mm_per_s": 3.77, "Vzz_1e21_V_per_m2": 23.7, "asymmetry": 0.42, "Vzz_axis": "at right angles to c", "contact_hyperfine_field_T": null}}, "mean_isomer_shift_mm_per_s": -0.07}, "ground_state": {"method": "r²SCAN", "program": "dft", "energy_above_hull_meV_per_atom": 52, "magnetic_order": "ferromagnetic", "kind_of_order_is_decided_in_this_method": false}, "notes_on_the_results": {"notes": ["The parameters are for atoms at rest. Velocities are for the γ ray of 73 keV. The splitting has the sign of eQVzz, for the ground level's tabulated quadrupole moment Q of +751 mb (Stone, IAEA, INDC(NDS)-0833, 2021). A site's number counts its element's sites in the structure's order.", "At Ir1 the calculation gives a contact hyperfine field of −4.6 T, counted as positive along the crystal's net spin moment.", "At Ir2 the calculation gives a contact hyperfine field of +2.6 T, counted as positive along the crystal's net spin moment.", "At Ir3 the calculation gives a contact hyperfine field of +3.6 T, counted as positive along the crystal's net spin moment.", "By Löwdin's projections in the DFT code, Ir1's d orbitals hold 8.04 electrons, and dxy + dx²−y² − (dxz + dyz)/2 − dz² is −0.21, with z along the axis of Vzz; Ir2's d orbitals hold 8.04 electrons, and dxy + dx²−y² − (dxz + dyz)/2 − dz² is −0.17, with z along the axis of Vzz; Ir3's d orbitals hold 8.07 electrons, and dxy + dx²−y² − (dxz + dyz)/2 − dz² is −0.06, with z along the axis of Vzz. These counts move charge from anions to cations, so they compare only between sites with like neighbours, and to about 0.03 electron. A positive imbalance makes Vzz more positive, but uneven p orbitals, which aren't counted, often outweigh it.", "The isomer shift is against Ir metal, from the density at the nucleus by a straight line that is fitted to the measured shifts of 7 sites. So few sites make the known error itself unsure, and five of them are complex ions, which we calculated in salts of our own choice.", "The remaining notes are on the crystal's structure and ground state.", "The magnetic order is undecided, since the lowest states are too close to rank with confidence. DFT often gives a metal weak moments that the real one lacks, so this one's may not be real."]}, "run_times": {"this_property": ["r²SCAN single point with electric field gradients (10 atoms, 2,352 k-points, spin-polarised): 99 s on 16 vCPUs (Intel Xeon).", "r²SCAN single point with electric field gradients on a coarser k-mesh as a check (10 atoms, 1,152 k-points, spin-polarised): 3.9 min on 4 vCPUs (Intel Xeon).", "r²SCAN single point (10 atoms, 576 k-points, spin-polarised): 32 s on 16 vCPUs (AMD EPYC).", "Together these used 51 vCPU-minutes."]}}